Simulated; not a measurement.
{"formula": "ZnB2O4", "space_group": "C2/c", "property": "refractive index and optical absorption", "method": {"name": "r²SCAN by independent particles, moved to HSE06's gap, without excitons, local fields, phonons or spin–orbit coupling", "program": "dft", "known_error": "In our tests on 54 crystals with direct gaps over 1.2 eV, it missed the refractive index measured below the gap by 3% on average, while Abbe numbers were about a quarter too high, and absorption near the edge was often only half the measured."}, "notes": ["The onsets share the error of HSE06's gap. In our tests on 19 crystals other than halides to which it gave over 6 eV, HSE06 missed the measured gap, mostly an edge of absorption, by 0.65 eV on average, and was usually too narrow.", "The remaining notes are on the crystal's structure and ground state.", "The gap in r²SCAN is typically 20 to 30% too narrow, by our tests."], "structure": {"cell": {"a": 9.25, "b": 5.736, "c": 4.398, "beta": 106.01}, "sites": [["Zn", "4e", 0, 0.1822, 0.25], ["B", "8f", 0.19, 0.3914, 0.8811], ["O", "8f", 0.1427, 0.4159, 0.5423], ["O", "8f", 0.1435, 0.1575, 0.9827]], "relaxed_in": "r²SCAN", "starting_structure": "a calculated one from the Open Quantum Materials Database"}, "values": {"refractive_index_at_long_wavelengths": 1.75, "electronic_permittivity": 3.05, "refractive_index_at_589_nm": 1.76, "refractive_index_at_589_nm_by_polarisation": {"nearly perpendicular to the ab plane": 1.74, "at 3° from a": 1.77, "along b": 1.77}, "birefringence_at_long_wavelengths": 0.025, "birefringence_at_589_nm": 0.027, "abbe_number": 85, "onset_of_direct_absorption_at_1_per_μm_eV": 7.03, "onset_above_band_gap_eV": 0.49, "onset_of_direct_absorption_at_10_per_μm_eV": 7.78, "direct_absorption_at_589_nm_per_μm": 0, "efficiency_of_an_ideal_solar_cell_0.5_μm_thick_by_direct_absorption_percent": 0.0}, "measured": ["Measured on Zn(BO2)2 (phase not stated): refractive index 1.643 (at 589 nm, least principal value).", "Measured on Zn(BO2)2 (phase not stated): refractive index 1.673 (at 589 nm, greatest principal value)."], "ground_state": {"method": "r²SCAN", "program": "dft", "energy_above_hull_meV_per_atom": 62, "magnetic_order": "none"}, "notes_on_the_results": {"notes": ["Every transition is moved up by 1.37 eV, which makes the least direct gap 6.80 eV, as in HSE06. The band gap in HSE06 is 6.54 eV, and without phonons nothing is absorbed between the two.", "The transition across r²SCAN's least direct gap, at Γ, is weak: its Kane energy 2|p|²/m is 0.19 eV, as a mean over polarisations. The first transition at that point whose mean Kane energy is 1 eV or more lies 0.30 eV higher.", "Some polarisation reaches 1 per μm at 6.99 eV, and at 7.52 eV all of them do, a spread of 0.53 eV. The first polarisation lies nearly perpendicular to the bc plane and the last at 5° from c, 88° apart."]}, "run_times": {"this_property": ["HSE06 single point with band energies (14 atoms, 50 k-points, bands at 3 k-points): 9 s on 16 vCPUs (AMD EPYC).", "r²SCAN single point with independent-particle optics (14 atoms, 147 k-points, 73 bands, k·p interpolation between the k-points): 26 s on 4 vCPUs (AMD EPYC).", "r²SCAN single point with independent-particle optics (14 atoms, 147 k-points, 1 k-point for the optics, 22 empty bands): 10 s on 4 vCPUs (AMD EPYC).", "Together these used 4.8 vCPU-minutes."]}}